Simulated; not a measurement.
{"formula": "Li2FeBr4", "space_group": "Cmmm", "property": "magnetic ground state among collinear orders", "method": {"name": "r²SCAN+U (U = 2.5 eV on Fe)", "program": "dft", "known_error": "On oxides and halides with a U in our tests, it told rightly whether a magnet has a net moment or is an antiferromagnet in 158 of 184, missed measured ordered moments by 0.3 μB on average, and gave an order to 10 of 11 that really have none. Its competing phases and elements may have used one too. Put on one zero, their energies agreed within 0.13 meV per atom in nine of ten, but about one magnetic run in fifty ended in another state."}, "notes": ["The moments are spins alone, and a site's is that within a sphere whose radius is about 0.4 of its atom's shortest bond.", "A label such as Br1 counts that element's sites, in the structure's order.", "In our tests on five chlorides and bromides, the gap in r²SCAN with a U was up to 1.5 eV too narrow."], "caution": "Some of these results are doubtful; see the notes after them.", "structure": {"cell": {"a": 7.832, "b": 10.814, "c": 3.877}, "sites": [["Li", "4e", 0.25, 0.25, 0], ["Fe", "2c", 0.5, 0, 0.5], ["Br", "4g", 0.2649, 0, 0], ["Br", "4j", 0, 0.2579, 0.5]], "relaxed_in": "r²SCAN+U (U = 2.5 eV on Fe)", "starting_structure": "a calculated one from the Materials Project"}, "values": {"magnetic_order": "antiferromagnetic", "kind_of_order_is_decided_in_this_method": true, "net_moment_μB_per_formula_unit": 0.0, "site_moments_μB": {"Fe": [3.64, -3.64], "Br1": [0.05, -0.05], "Br2": [0.04, -0.04]}, "list_of_orders": [{"order": "the ground state's order (spins opposed in none of the Fe–Fe pairs at 3.88 Å and all at 6.68 Å)", "energy_meV_per_magnetic_atom": -1.8}, {"order": "spins opposed in none of the Fe–Fe pairs at 3.88 Å and half at 6.68 Å", "energy_meV_per_magnetic_atom": -1.0}, {"order": "parallel spins", "energy_meV_per_magnetic_atom": 0}, {"order": "spins opposed in all of the Fe–Fe pairs at 3.88 Å and none at 6.68 Å", "energy_meV_per_magnetic_atom": 1.2}]}, "ground_state": {"method": "r²SCAN+U", "program": "dft", "energy_above_hull_meV_per_atom": 2}, "notes_on_the_results": {"notes": ["By their coarse meshes of k-points, the list's energies can be several meV off.", "Spins are parallel out to 3.88 Å, and opposed in all of the Fe–Fe pairs at 6.68 Å and in all at 7.72 Å. The spins form alternating (010) layers, 5.4 Å apart.", "This is the lowest state found from seven collinear starts. The list's distances and energies, per Fe, are from rougher runs with fewer k-points, on the structure relaxed from parallel spins. With the full k-points, and relaxed only where that promised a gain, this state lies 1.8 meV per Fe below parallel spins. Relaxing this order promised next to no gain, so its structure is the one to which the parallel start relaxed. The list leaves out further states, from +2.0 up.", "The electrons with a U may settle in several states, and this is the lowest that a search found in this cell."]}}